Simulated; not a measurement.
{"formula": "Sc3Mg3Pd2Au", "space_group": "P-62m", "property": "optical response and colour of a metal", "method": {"name": "r²SCAN", "program": "dft", "known_error": "In our tests on 21 metals, its reflectance near 633 nm missed the measured one by 4 percentage points in the median, but by 19 to 28 in copper, TiN and AuAl₂, and in an earlier test by 38 in VN."}, "notes": ["The spectrum is that of independent particles, without local fields or spin–orbit coupling. The free electrons' damping isn't calculated, but taken as 0.1 eV. The transitions between bands are smeared by 0.1 eV, and their lifetimes, which would smooth peaks and dips, are left out.", "A reflectance is a flat surface's at normal incidence, and the colour is that of its mirror reflection in daylight. They and ε are means over polarisations. The film is free-standing and has that mean ε, and the sunlight is AM1.5G. The sphere is far smaller than the wavelength, and a value for a range is a mean over photon energy.", "The lowest plasmon is taken as the first energy at which ε₁ rises through zero with an ε₂ under 2, or under 5 if that zero is sharp. The strongest peak of energy loss can lie far higher. Over 8 eV ε₁ often grazes zero, so the plasmon can be many eV wide, and another zero could have counted. Its energy hasn't been tested against measurement."], "values": {"unscreened_plasma_energy_of_free_electrons_eV": 3.51, "least_unscreened_plasma_energy_over_polarisations_eV": 2.67, "polarisation_of_plasmon_and_onset": "along c", "lowest_plasmon_eV": 10.55, "interband_onset_eV": null, "reflectance_percent": {"450 nm": 52, "550 nm": 58, "633 nm": 67, "650 nm": 68}, "permittivity_at_633_nm": {"ε1": -12, "ε2": 14}, "interband_ε2": {"0.5 eV": 103, "0.75 eV": 59, "1 eV": 35, "1.25 eV": 23, "1.5 eV": 26, "2 eV": 13, "3 eV": 7.1, "5 eV": 4.6}, "plasmonic_quality_−ε1/ε2_at_633_nm": 0.8, "colour_CIELAB": {"L*": 82, "a*": 3, "b*": 8, "C*": 9}, "sunlight_absorbed_by_an_opaque_piece_percent": 35, "daylight_through_a_10_nm_film_percent": 35, "width_of_hyperbolic_range_eV": 0.0, "absorption_of_a_small_sphere_in_water_um2_per_um3": {"400 to 700 nm": 26, "700 to 1350 nm": 5.0}, "mean_interband_ε2_from_800_to_2500_nm": 43}, "structure": {"cell": {"a": 7.161, "c": 3.956}, "sites": [["Sc", "3f", 0.4116, 0, 0], ["Mg", "3g", 0.7436, 0, 0.5], ["Pd", "2d", "1/3", "2/3", 0.5], ["Au", "1a", 0, 0, 0]], "relaxed_in": "r²SCAN", "starting_structure": "a calculated one from the Open Quantum Materials Database"}, "ground_state": {"method": "r²SCAN", "program": "dft", "energy_above_hull_meV_per_atom": 29, "magnetic_order": "none"}, "notes_on_the_results": {"notes": ["The free electrons' plasma energy is 3.51 eV (2.7 across c and 4.8 along c). The plasmon is given for light polarised along c, where the crystal conducts best. That polarisation's ε₁ first rises through zero at 3.34 eV, but with an ε₂ of 8.9 that is too damped to count as a plasmon. The lowest zero that is sharp, or has little loss, is the plasmon at 10.55 eV.", "Up to 8 eV, the mean ε₂ of the transitions between bands has local peaks of 10 at 3.6 eV and 7.1 at 5.5 eV. For light polarised along c, the ε₂ of the transitions between bands is already over 1 at 0.3 eV, the lowest energy that is looked at, so no onset is given. A clear window, in which it stays under 1 just above the plasmon, is looked for only where the plasmon lies under 5 eV.", "At 633 nm, depending on the polarisation, it reflects 70% across c and 61% along c, a contrast of 9 points.", "Between 0.5 and 5 eV, a small sphere of it in water absorbs with its most prominent peak at 4.88 eV, where its cross-section for each volume is 95 μm² per μm³ and ε is −1.6 + 4.2i. The sphere's plasmon needs ε₁ near −3.5 and a small ε₂.", "From 5.06 eV to 5.45 eV, ε₁ is negative for one polarisation and positive for another, and that is the widest of several such stretches. But to count as hyperbolic it has to be larger in size than ε₂ in both, and no such range is 0.05 eV wide. Within that stretch it comes nearest at 5.17 eV, where ε is −0.56 + 5.3i across c and 0.54 + 5.2i along c."]}, "run_times": {"this_property": ["r²SCAN single point with independent-particle optics (9 atoms, 396 k-points, 138 bands, k·p interpolation between the k-points): 85 s on 4 vCPUs (AMD EPYC)."]}}